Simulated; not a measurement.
{"series": "Sn on Ga in GaP", "what_changes": "the dopant's concentration, and with it the shape of its ordered array", "about": "These values are gathered from the members' own records, and the series may have further members that aren't given here. A pair of members is compared in the methods that have both. The methods disagree on it if two put it in opposite orders, each by more than any stated margin, and it's otherwise too close to tell if one is within that margin. Signs are counted likewise. A percentage is null where the mean size is within the margin. Agreement between methods doesn't show that they're right.", "quantities": [{"quantity": "free electrons for each dopant, with holes negative", "methods_and_checks": ["Plane-wave PAW calculations in VASP 6.6.1 (our patched build) of ordered supercells with the undoped lattice, on r²SCAN's structures (with rVV10 in a layered host), with no spin–orbit coupling. Our own script unfolds their bands onto the host's."], "members": [{"member": "1.56% of the Ga sites (3.9×10²⁰ cm⁻³)", "note": "In TASK its carriers are neither clearly free nor clearly bound. In TASK a band edge isn't well defined.", "r²SCAN": 1.0, "LAK": 1.0}, {"member": "3.12% of the Ga sites (7.7×10²⁰ cm⁻³)", "HSE06": 1.0, "r²SCAN": 1.0, "TASK": 1.0, "LAK": 1.0}, {"member": "6.25% of the Ga sites (1.5×10²¹ cm⁻³)", "note": "In TASK it mixes so much with the band that its mass is rough.", "HSE06": 1.0, "r²SCAN": 1.0, "TASK": 1.0, "LAK": 1.0}], "agreement": {"margin": 0.15, "all methods": {"on_each_member's_sign": {"agree": 3, "disagree": 0}, "on_each_pair's_order": {"agree": 0, "disagree": 0, "too_close_to_tell": 3}}, "LAK against r²SCAN": {"on_each_member's_sign": {"agree": 3, "disagree": 0}, "on_each_pair's_order": {"agree": 0, "disagree": 0, "too_close_to_tell": 3}, "mean_difference": 0.0, "mean_absolute_difference_as_percent_of_the_mean_size": 0.0, "mean_absolute_difference_in_changes_between_members_as_percent_of_their_mean_size": null}, "HSE06 against r²SCAN": {"on_each_member's_sign": {"agree": 2, "disagree": 0}, "on_each_pair's_order": {"agree": 0, "disagree": 0, "too_close_to_tell": 1}, "mean_difference": 0.0, "mean_absolute_difference_as_percent_of_the_mean_size": 0.0, "mean_absolute_difference_in_changes_between_members_as_percent_of_their_mean_size": null}, "TASK against r²SCAN": {"on_each_member's_sign": {"agree": 2, "disagree": 0}, "on_each_pair's_order": {"agree": 0, "disagree": 0, "too_close_to_tell": 1}, "mean_difference": 0.0, "mean_absolute_difference_as_percent_of_the_mean_size": 0.0, "mean_absolute_difference_in_changes_between_members_as_percent_of_their_mean_size": null}}}, {"quantity": "the change in the gap between the host's band edges, at the undoped lattice, in eV", "methods_and_checks": ["Plane-wave PAW calculations in VASP 6.6.1 (our patched build) of ordered supercells with the undoped lattice, on r²SCAN's structures (with rVV10 in a layered host), with no spin–orbit coupling. Our own script unfolds their bands onto the host's. None of these functionals has the carriers' dynamical screening, which narrows a real doped crystal's gap, and only the hybrid has part of their exchange. The gap's narrowing by carriers missed our check: for Si in β-Ga₂O₃ and Zn in GaAs, HSE06 gave only about 12% of that inferred from measurements, and the meta-GGAs about 5%. For 11 isovalent dopants in tetrahedral hosts and In₂O₃, HSE06's change of gap, with the lattice free, always had the measured sign, and a median error of 0.02 eV, or 18% (15 to 34% in the meta-GGAs). It missed our check on the differences between one host's dopants. The array's shape matters. For 147 dopants in two shapes of cell, scaled to one concentration, r²SCAN's change of gap differed by a median of 0.012 eV (28% of it), and for one in ten by over 0.04 eV, or more than its own size. The edges are the host's own, at Γ and at 0.86 of the way from Γ to X, and each is the mean of any states that the dopant splits, at one k-point of the cell. Its own states, a split-off one or another valley may lie further into the gap."], "members": [{"member": "1.56% of the Ga sites (3.9×10²⁰ cm⁻³)", "note": "In TASK its carriers are neither clearly free nor clearly bound. In TASK a band edge isn't well defined.", "r²SCAN": -0.028, "LAK": -0.028}, {"member": "3.12% of the Ga sites (7.7×10²⁰ cm⁻³)", "HSE06": -0.053, "r²SCAN": -0.04, "TASK": -0.081, "LAK": -0.037}, {"member": "6.25% of the Ga sites (1.5×10²¹ cm⁻³)", "note": "In TASK it mixes so much with the band that its mass is rough.", "HSE06": -0.109, "r²SCAN": -0.069, "TASK": -0.141, "LAK": -0.063}], "agreement": {"margin": 0.01, "all methods": {"on_each_member's_sign": {"agree": 3, "disagree": 0}, "on_each_pair's_order": {"agree": 2, "disagree": 0, "too_close_to_tell": 1}}, "LAK against r²SCAN": {"on_each_member's_sign": {"agree": 3, "disagree": 0}, "on_each_pair's_order": {"agree": 2, "disagree": 0, "too_close_to_tell": 1}, "mean_difference": 0.003, "mean_absolute_difference_as_percent_of_the_mean_size": 6.6, "mean_absolute_difference_in_changes_between_members_as_percent_of_their_mean_size": 14.6}, "HSE06 against r²SCAN": {"on_each_member's_sign": {"agree": 2, "disagree": 0}, "on_each_pair's_order": {"agree": 1, "disagree": 0}, "mean_difference": -0.0265, "mean_absolute_difference_as_percent_of_the_mean_size": 48.6, "mean_absolute_difference_in_changes_between_members_as_percent_of_their_mean_size": 93.1}, "TASK against r²SCAN": {"on_each_member's_sign": {"agree": 2, "disagree": 0}, "on_each_pair's_order": {"agree": 1, "disagree": 0}, "mean_difference": -0.0565, "mean_absolute_difference_as_percent_of_the_mean_size": 103.7, "mean_absolute_difference_in_changes_between_members_as_percent_of_their_mean_size": 106.9}}}, {"quantity": "the Fermi level's depth into the conduction band, in eV", "methods_and_checks": ["Plane-wave PAW calculations in VASP 6.6.1 (our patched build) of ordered supercells with the undoped lattice, on r²SCAN's structures (with rVV10 in a layered host), with no spin–orbit coupling. Our own script unfolds their bands onto the host's. The rise of the absorption edge, or of the Fermi level over the valence edge, missed our check: for 10 donors in oxides and GaN, HSE06's was always above the measured one, by a median of 0.24 eV, or 82%, and the meta-GGAs' by 0.23 to 0.29 eV. It had the right order in 39 of the 41 pairs of one lab's samples that differ by over 0.05 eV. Between two shapes of cell, for 120 donors and acceptors in r²SCAN, the dopant's effect on the Fermi level differed by a median of 0.006 eV (2% of its depth), and for one in ten by over 0.04 eV (9%). Its effect on the mass differed by under 4% of the mass for nine in ten."], "members": [{"member": "1.56% of the Ga sites (3.9×10²⁰ cm⁻³)", "note": "In TASK its carriers are neither clearly free nor clearly bound. In TASK a band edge isn't well defined.", "r²SCAN": 0.135, "LAK": 0.13}, {"member": "3.12% of the Ga sites (7.7×10²⁰ cm⁻³)", "HSE06": 0.224, "r²SCAN": 0.208, "TASK": 0.211, "LAK": 0.203}, {"member": "6.25% of the Ga sites (1.5×10²¹ cm⁻³)", "note": "In TASK it mixes so much with the band that its mass is rough.", "HSE06": 0.327, "r²SCAN": 0.294, "TASK": 0.286, "LAK": 0.282}], "agreement": {"margin": 0.03, "all methods": {"on_each_member's_sign": {"agree": 3, "disagree": 0}, "on_each_pair's_order": {"agree": 3, "disagree": 0}}, "LAK against r²SCAN": {"on_each_member's_sign": {"agree": 3, "disagree": 0}, "on_each_pair's_order": {"agree": 3, "disagree": 0}, "mean_difference": -0.00733, "mean_absolute_difference_as_percent_of_the_mean_size": 3.5, "mean_absolute_difference_in_changes_between_members_as_percent_of_their_mean_size": 4.4}, "HSE06 against r²SCAN": {"on_each_member's_sign": {"agree": 2, "disagree": 0}, "on_each_pair's_order": {"agree": 1, "disagree": 0}, "mean_difference": 0.0245, "mean_absolute_difference_as_percent_of_the_mean_size": 9.8, "mean_absolute_difference_in_changes_between_members_as_percent_of_their_mean_size": 19.8}, "TASK against r²SCAN": {"on_each_member's_sign": {"agree": 2, "disagree": 0}, "on_each_pair's_order": {"agree": 1, "disagree": 0}, "mean_difference": -0.0025, "mean_absolute_difference_as_percent_of_the_mean_size": 2.2, "mean_absolute_difference_in_changes_between_members_as_percent_of_their_mean_size": 12.8}}}, {"quantity": "the electrons' optical mass, in free electron masses", "methods_and_checks": ["Plane-wave PAW calculations in VASP 6.6.1 (our patched build) of ordered supercells with the undoped lattice, on r²SCAN's structures (with rVV10 in a layered host), with no spin–orbit coupling. Our own script unfolds their bands onto the host's. The masses missed our check against measured plasma energies: for 10 pairs of host and dopant, HSE06's median error was 32%, and the meta-GGAs' 19 to 34%. In HSE06, Mo in In₂O₃ got no mass, and counts as a miss. P in Ge was within 1%, Sn in In₂O₃ about 10% too light, C in GaAs 45% too heavy, and Nb in SrTiO₃ 65% too light. Two labs' masses for Al in ZnO themselves differ by a factor of 1.8. Between two shapes of cell, for 120 donors and acceptors in r²SCAN, the dopant's effect on the Fermi level differed by a median of 0.006 eV (2% of its depth), and for one in ten by over 0.04 eV (9%). Its effect on the mass differed by under 4% of the mass for nine in ten."], "members": [{"member": "1.56% of the Ga sites (3.9×10²⁰ cm⁻³)", "note": "In TASK its carriers are neither clearly free nor clearly bound. In TASK a band edge isn't well defined.", "r²SCAN": 0.407, "LAK": 0.416}, {"member": "3.12% of the Ga sites (7.7×10²⁰ cm⁻³)", "HSE06": 0.427, "r²SCAN": 0.434, "TASK": 0.449, "LAK": 0.464}, {"member": "6.25% of the Ga sites (1.5×10²¹ cm⁻³)", "note": "In TASK it mixes so much with the band that its mass is rough.", "HSE06": 0.41, "r²SCAN": 0.406, "TASK": 0.408, "LAK": 0.44}], "agreement": {"margin": 0.03, "all methods": {"on_each_member's_sign": {"agree": 3, "disagree": 0}, "on_each_pair's_order": {"agree": 0, "disagree": 0, "too_close_to_tell": 3}}, "LAK against r²SCAN": {"on_each_member's_sign": {"agree": 3, "disagree": 0}, "on_each_pair's_order": {"agree": 0, "disagree": 0, "too_close_to_tell": 3}, "mean_difference": 0.0243, "mean_absolute_difference_as_percent_of_the_mean_size": 5.9, "mean_absolute_difference_in_changes_between_members_as_percent_of_their_mean_size": null}, "HSE06 against r²SCAN": {"on_each_member's_sign": {"agree": 2, "disagree": 0}, "on_each_pair's_order": {"agree": 0, "disagree": 0, "too_close_to_tell": 1}, "mean_difference": -0.0015, "mean_absolute_difference_as_percent_of_the_mean_size": 1.3, "mean_absolute_difference_in_changes_between_members_as_percent_of_their_mean_size": null}, "TASK against r²SCAN": {"on_each_member's_sign": {"agree": 2, "disagree": 0}, "on_each_pair's_order": {"agree": 0, "disagree": 0, "too_close_to_tell": 1}, "mean_difference": 0.0085, "mean_absolute_difference_as_percent_of_the_mean_size": 2.0, "mean_absolute_difference_in_changes_between_members_as_percent_of_their_mean_size": null}}}, {"quantity": "the electrons' optical mass over that of the undoped host's rigid bands with as many, less one, in %", "methods_and_checks": ["Plane-wave PAW calculations in VASP 6.6.1 (our patched build) of ordered supercells with the undoped lattice, on r²SCAN's structures (with rVV10 in a layered host), with no spin–orbit coupling. Our own script unfolds their bands onto the host's. Between two shapes of cell, for 120 donors and acceptors in r²SCAN, the dopant's effect on the Fermi level differed by a median of 0.006 eV (2% of its depth), and for one in ten by over 0.04 eV (9%). Its effect on the mass differed by under 4% of the mass for nine in ten."], "members": [{"member": "1.56% of the Ga sites (3.9×10²⁰ cm⁻³)", "note": "In TASK its carriers are neither clearly free nor clearly bound. In TASK a band edge isn't well defined.", "r²SCAN": 3.0, "LAK": 5.0}, {"member": "3.12% of the Ga sites (7.7×10²⁰ cm⁻³)", "HSE06": 2.0, "r²SCAN": 4.0, "TASK": 12.0, "LAK": 5.0}, {"member": "6.25% of the Ga sites (1.5×10²¹ cm⁻³)", "note": "In TASK it mixes so much with the band that its mass is rough.", "HSE06": 0.0, "r²SCAN": 1.0, "TASK": 3.0, "LAK": 2.0}], "agreement": {"margin": 8.0, "all methods": {"on_each_member's_sign": {"agree": 0, "disagree": 0, "too_close_to_tell": 3}, "on_each_pair's_order": {"agree": 0, "disagree": 0, "too_close_to_tell": 3}}, "LAK against r²SCAN": {"on_each_member's_sign": {"agree": 0, "disagree": 0, "too_close_to_tell": 3}, "on_each_pair's_order": {"agree": 0, "disagree": 0, "too_close_to_tell": 3}, "mean_difference": 1.33, "mean_absolute_difference_as_percent_of_the_mean_size": null, "mean_absolute_difference_in_changes_between_members_as_percent_of_their_mean_size": null}, "HSE06 against r²SCAN": {"on_each_member's_sign": {"agree": 0, "disagree": 0, "too_close_to_tell": 2}, "on_each_pair's_order": {"agree": 0, "disagree": 0, "too_close_to_tell": 1}, "mean_difference": -1.5, "mean_absolute_difference_as_percent_of_the_mean_size": null, "mean_absolute_difference_in_changes_between_members_as_percent_of_their_mean_size": null}, "TASK against r²SCAN": {"on_each_member's_sign": {"agree": 0, "disagree": 0, "too_close_to_tell": 2}, "on_each_pair's_order": {"agree": 0, "disagree": 0, "too_close_to_tell": 1}, "mean_difference": 5.0, "mean_absolute_difference_as_percent_of_the_mean_size": null, "mean_absolute_difference_in_changes_between_members_as_percent_of_their_mean_size": null}}}, {"quantity": "the change in the gap once the lattice is free, in eV", "methods_and_checks": ["Plane-wave PAW calculations in VASP 6.6.1 (our patched build) of ordered supercells with the undoped lattice, on r²SCAN's structures (with rVV10 in a layered host), with no spin–orbit coupling. Our own script unfolds their bands onto the host's. None of these functionals has the carriers' dynamical screening, which narrows a real doped crystal's gap, and only the hybrid has part of their exchange. The gap's narrowing by carriers missed our check: for Si in β-Ga₂O₃ and Zn in GaAs, HSE06 gave only about 12% of that inferred from measurements, and the meta-GGAs about 5%. For 11 isovalent dopants in tetrahedral hosts and In₂O₃, HSE06's change of gap, with the lattice free, always had the measured sign, and a median error of 0.02 eV, or 18% (15 to 34% in the meta-GGAs). It missed our check on the differences between one host's dopants. The array's shape matters. For 147 dopants in two shapes of cell, scaled to one concentration, r²SCAN's change of gap differed by a median of 0.012 eV (28% of it), and for one in ten by over 0.04 eV, or more than its own size. The edges are the host's own, at Γ and at 0.86 of the way from Γ to X, and each is the mean of any states that the dopant splits, at one k-point of the cell. Its own states, a split-off one or another valley may lie further into the gap. To that is added the undoped host's change of gap, in r²SCAN, under the strain that would free the doped cell."], "members": [{"member": "3.12% of the Ga sites (7.7×10²⁰ cm⁻³)", "HSE06": -0.041, "r²SCAN": -0.028, "TASK": -0.069, "LAK": -0.025}, {"member": "6.25% of the Ga sites (1.5×10²¹ cm⁻³)", "note": "In TASK it mixes so much with the band that its mass is rough.", "HSE06": -0.084, "r²SCAN": -0.044, "TASK": -0.115, "LAK": -0.038}], "agreement": {"margin": 0.01, "all methods": {"on_each_member's_sign": {"agree": 2, "disagree": 0}, "on_each_pair's_order": {"agree": 1, "disagree": 0}}, "r²SCAN against HSE06": {"on_each_member's_sign": {"agree": 2, "disagree": 0}, "on_each_pair's_order": {"agree": 1, "disagree": 0}, "mean_difference": 0.0265, "mean_absolute_difference_as_percent_of_the_mean_size": 42.4, "mean_absolute_difference_in_changes_between_members_as_percent_of_their_mean_size": 62.8}, "TASK against HSE06": {"on_each_member's_sign": {"agree": 2, "disagree": 0}, "on_each_pair's_order": {"agree": 1, "disagree": 0}, "mean_difference": -0.0295, "mean_absolute_difference_as_percent_of_the_mean_size": 47.2, "mean_absolute_difference_in_changes_between_members_as_percent_of_their_mean_size": 7.0}, "LAK against HSE06": {"on_each_member's_sign": {"agree": 2, "disagree": 0}, "on_each_pair's_order": {"agree": 1, "disagree": 0}, "mean_difference": 0.031, "mean_absolute_difference_as_percent_of_the_mean_size": 49.6, "mean_absolute_difference_in_changes_between_members_as_percent_of_their_mean_size": 69.8}}}, {"quantity": "the lattice's mean linear strain over the dopants' density, in Å³", "methods_and_checks": ["r²SCAN in VASP 6.6.1 (our patched build): the stress of an ordered supercell, relaxed at the undoped lattice, over the host's stiffness. Against measured lattices, for 17 dopants in Si, Ge, diamond, GaAs, GaSb and two oxides, the median error in the strain over the dopants' density was 0.25 Å³, or 9%, with every sign right, which passed our check. In those oxides, Nb's in SrTiO₃ was 1% too large, and Sn's in In₂O₃ 37% too small. It has no layered host. "], "members": [{"member": "3.12% of the Ga sites (7.7×10²⁰ cm⁻³)", "r²SCAN": 3.14}, {"member": "6.25% of the Ga sites (1.5×10²¹ cm⁻³)", "note": "In TASK it mixes so much with the band that its mass is rough.", "r²SCAN": 3.28}]}]}